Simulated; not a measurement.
{"formula": "C2H10As2N2O4", "space_group": "C2/c", "property": "lattice thermal conductivity", "of": {"temperature_K": 600}, "method": {"name": "the phonons' Boltzmann equation with three-phonon, four-phonon and isotope scattering, and wave-like tunnelling between branches, on forces from r²SCAN+rVV10", "program": "The DFT code, phono3py 4.13 and FourPhonon 1.3, with our own scripts for the force constants", "known_error": "In our tests near 300 K, some in PBEsol, crystals that were too anharmonic for this method or had imaginary modes came out at 0.3 to 4 times the measured value."}, "notes": ["An element's sites are numbered in the order in which the structure lists them.", "Wavevectors q are in the reciprocal axes of the conventional cell.", "The remaining notes are on the crystal's structure and ground state.", "The gap in r²SCAN+rVV10 is typically 20 to 30% too narrow, by our tests."], "caution": "Some of these results are doubtful; see the notes after them.", "values": {"conductivity_W_per_m_K": null}, "structure": {"cell": {"a": 17.807, "b": 4.656, "c": 12.819, "beta": 133.5}, "sites": [["C", "8f", 0.0412, 0.0017, 0.2473], ["H", "8f", 0.034, 0.1871, 0.6904], ["H", "8f", 0.0343, 0.193, 0.1918], ["H", "8f", 0.1514, 0.1834, 0.451], ["H", "8f", 0.1517, 0.1881, 0.9489], ["H", "8f", 0.2048, 0.0024, 0.401], ["As", "8f", 0.1661, 0.4746, 0.1547], ["O", "8f", 0.1612, 0.4979, 0.5163], ["O", "8f", 0.2008, 0.0973, 0.1981], ["N", "8f", 0.1438, -0.0003, 0.3956]], "relaxed_in": "r²SCAN+rVV10", "starting_structure": "a measured one from the Crystallography Open Database"}, "ground_state": {"method": "r²SCAN+rVV10", "program": "dft", "energy_above_hull_meV_per_atom": 93, "magnetic_order": "none"}, "notes_on_the_results": {"notes": ["The conductivity isn't settled, since at 600 K the calculated widths of its phonons are on average 44.1% of their frequencies, counting none as over 100%, and we trust this perturbation theory only up to 8%. Without four-phonon scattering, whose calculated rates are unsure once they are so high, the mean width would be 11.9%. The fitted force constants give no imaginary phonon.", "Much of the heat would pass by tunnelling between modes, which this method overestimates in a crystal of weakly bound layers, chains or molecules. The solution itself came to 2.69 W/(m K), as a mean over directions. That and the figures below may be far off, and count as no values. In our tests, crystals that were too anharmonic mostly came out at 0.4 to 0.9 times their measured conductivities, but CuI at 4 times. The force constants were fitted to the forces in 70 randomly displaced supercells, with Born charges found by perturbation theory with r²SCAN.", "By direction, the solution came to 1.89 W/(m K) along a, 4.01 along b and 2.50 along c, and its principal values are 1.55, 2.51 and 4.01. The lowest lies 7° from the normal to b and c. The lowest isn't settled, since much of it is tunnelling between modes, which this method overestimates across weakly bound layers or chains. The middle principal value, 2.51, may be too high, since 98% of it is tunnelling between modes, which this method overestimates across weakly bound chains or molecules.", "The heat capacity is 2.66 MJ/(m³ K). In displacements as large as classical thermal motion's, the cubic forces are 21% of the harmonic ones. The strongest bonds set that figure, which says little of a loosely held atom. Over all the modes, most of which carry little heat, the phonons' widths are on average 44.1% of their frequencies, and would be 11.9% without four-phonon scattering. Four-phonon collisions make 55% of the scattering of those that carry the heat.", "Half of the heat is carried by phonons below 273 cm⁻¹, and nine tenths below 668, in a spectrum that reaches 3118 and whose widest gap runs from 1730 to 2653. Half is carried by free paths of over 0.18 nm, in modes that hold 5.9% of the heat capacity. Half is carried by phonons that are faster than 1.7 km/s, and half by those that live longer than 0.11 ps. These medians follow whichever modes still carry the heat, so more scattering can raise them.", "By frequency, in steps of 200 cm⁻¹ from zero, the shares of the heat are 39, 18, 23, 13, 1 and 2%, with 4% above 1200. By branch, counted from the lowest at each wavevector, the first 6 carry 5, 4, 9, 5, 2 and 3%, and the other 114 together 73%.", "These are the 8 modes with the largest shares of the heat on this mesh of 126 wavevectors, each with its number of equivalent wavevectors, its frequency, speed and lifetime, and their joint share: branch 3 at q = (1/3, 1/7, −1/3), ×4, 31 cm⁻¹, 2.0 km/s, 0.64 ps, 2.1%; branch 4 at q = (1, 1/7, 0), ×2, 49 cm⁻¹, 2.7 km/s, 0.67 ps, 1.4%; branch 48 at q = (1/3, 1/7, 0), ×4, 614 cm⁻¹, 5.2 km/s, 0.11 ps, 1.3%; branch 3 at q = (0, 1/7, 1/3), ×4, 31 cm⁻¹, 1.9 km/s, 0.47 ps, 1.2%; branch 6 at q = (1/3, 1/7, −1/3), ×4, 54 cm⁻¹, 3.0 km/s, 0.14 ps, 1.0%; branch 1 at q = (0, 1/7, 0), ×2, 17 cm⁻¹, 1.7 km/s, 0.57 ps, 0.9%; branch 52 at q = (1/3, 0, −1/3), ×2, 680 cm⁻¹, 5.9 km/s, 0.12 ps, 0.9%; branch 48 at q = (1/3, 1/7, −1/3), ×4, 603 cm⁻¹, 4.7 km/s, 0.09 ps, 0.9%. The modes nearest Γ also stand for the longer waves that the mesh misses, so their shares, and those of the lowest frequencies, depend on the mesh. The four-phonon rates are sampled at random, so the lifetime and share of a mode that is scattered mostly that way can be far off.", "It would be 7% higher without four-phonon scattering, the same with one isotope of each element, and the same by relaxation times. Tunnelling between modes gives 97% of it, or 2.6 W/(m K), which is left out of the shares of the heat above. In grains of 100 nm, whose walls scatter every phonon, it is 2.69 W/(m K), or 100% as much. That includes 2.6 W/(m K) of tunnelling, which was calculated again with the walls' scattering added to the modes' widths. Of the heat in those grains, tunnelling aside, half is carried below 281 cm⁻¹ and nine tenths below 668, and the lowest three branches carry 17%. Tunnelling isn't calculated again for the mean values without four-phonon scattering and with one isotope of each element, but is held at 2.6 W/(m K).", "By the fitted force constants, the lowest optical mode at Γ is 20 cm⁻¹, with 73% of its kinetic energy on As and 20% on O (16% on O2); and the lowest mode of the waves that double the cell, at q = (1, 0, 1/2), is 21 cm⁻¹, with 70% of its kinetic energy on As and 19% on O (13% on O2). Under 40 cm⁻¹ the fit can be off by tens of cm⁻¹, and can hide a weak instability. A mode can be low because its atoms are heavy, so these shares needn't show which atom is held most loosely.", "At 600 K its phonons are strongly damped. Heat then also shifts their frequencies, which is left out, and can change the value by a third or more. The widths and the four-phonon share may be too high, and the conductivity too low, since the crystal has stiff bonds, with phonons up to 3118 cm⁻¹, and where such bonds swing, as in a molecular ion, this method can overstate four-phonon scattering. Hydrogen's zero-point motion is large, and its effect on the force constants is left out. In our test, r²SCAN gave LiH 1.5 times its measured conductivity, and NaH 3 times a pressed pellet's.", "In its harmonic spectrum, by frozen waves, a mode at Γ or on the zone's boundary is too soft, beside the calculation's noise, to be sure of its frequency or that it's real."]}, "run_times": {"this_property": ["Drawing of randomly displaced supercells: 6 s on 4 vCPUs (AMD EPYC).", "r²SCAN+rVV10 single point, 74 runs: from 5 s (120 atoms, 3 k-points) to 61 s (200 atoms, 2×2×2 k-mesh) on 16 vCPUs, summing to 20 min.", "r²SCAN DFPT permittivity and Born charges with their ground state (40 atoms, 24 k-points, further k-points of its own for the field's response): 10 s on 16 vCPUs (AMD EPYC).", "phono3py and FourPhonon, phonon Boltzmann transport with three-phonon scattering and randomly sampled four-phonon processes, after a fit of force constants to given forces (40 atoms, 126 three-phonon q-points): 23 min on 16 vCPUs (AMD EPYC).", "Together these used 12 vCPU-hours."]}}